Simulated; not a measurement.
{"formula": "TlAuBr2", "space_group": "C2/m", "property": "refractive index and optical absorption", "method": {"name": "r²SCAN+rVV10 by independent particles, moved to HSE06's gap, without excitons, local fields, phonons or spin–orbit coupling", "program": "dft", "known_error": "In our tests on 54 crystals with direct gaps over 1.2 eV, it missed the refractive index measured below the gap by 3% on average, while Abbe numbers were about a quarter too high, and absorption near the edge was often only half the measured."}, "notes": ["If p, d or f levels of Tl and Au form a band edge, spin–orbit coupling mixes them, which can brighten a weak or forbidden transition, though not one that parity forbids, and can shrink the spread between polarisations.", "The onsets share the error of HSE06's gap. In our tests on ten halides of Tl or Pb, HSE06 without spin–orbit coupling missed the measured gap by 0.3 eV on average, either way.", "In our tests on five halides of Tl or Pb, HSE06's gap with the coupling was 0.4 to 1.0 eV narrower than the measured one.", "Coordinates of k are in the reciprocal axes of the conventional cell.", "The remaining notes are on the crystal's structure and ground state.", "In our tests on compounds of Rh, Ir, Pd, Pt or Au with oxygen or a halogen, the gap in r²SCAN+rVV10 was typically 30 to 50% narrower than HSE06's, which may itself be too wide.", "With spin–orbit coupling a gap in r²SCAN+rVV10 is usually too narrow, so it needn't be nearer the real one than the gap without."], "caution": "Some of these results are doubtful; see the notes after them.", "values": {"refractive_index_at_long_wavelengths": 2.27, "electronic_permittivity": 5.18, "refractive_index_at_589_nm": 2.39, "refractive_index_at_589_nm_by_polarisation": {"at 36° from c": 2.31, "along b": 2.31, "at 53° from a": 2.53}, "birefringence_at_long_wavelengths": 0.205, "birefringence_at_589_nm": 0.219, "abbe_number": 15, "onset_of_direct_absorption_at_1_per_μm_eV": 3.42, "onset_above_band_gap_eV": 0.48, "onset_of_direct_absorption_at_10_per_μm_eV": 3.82, "direct_absorption_at_589_nm_per_μm": 0, "efficiency_of_an_ideal_solar_cell_0.5_μm_thick_by_direct_absorption_percent": 1.5}, "structure": {"cell": {"a": 5.878, "b": 5.895, "c": 7.206, "beta": 107.4}, "sites": [["Tl", "2a", 0, 0, 0], ["Au", "2c", 0, 0, 0.5], ["Br", "4i", 0.3889, 0, 0.7403]], "relaxed_in": "r²SCAN+rVV10", "starting_structure": "a calculated one from the Alexandria database"}, "ground_state": {"method": "r²SCAN+rVV10", "program": "dft", "energy_above_hull_meV_per_atom": 82, "magnetic_order": "none"}, "notes_on_the_results": {"notes": ["Every transition is moved up by 0.73 eV, which makes the least direct gap 3.31 eV, as in HSE06. The band gap in HSE06 is 2.94 eV, and without phonons nothing is absorbed between the two.", "The transition across r²SCAN+rVV10's least direct gap, at the zone-boundary point k = (1, 0, −0.5), is forbidden or nearly so: its Kane energy 2|p|²/m is under 0.01 eV. The first transition at that point whose mean Kane energy is 1 eV or more lies 1.84 eV higher.", "Some polarisation reaches 1 per μm at 3.38 eV, and at 3.54 eV all of them do, a spread of 0.16 eV. The first polarisation lies nearly perpendicular to the ab plane and the last nearly perpendicular to the bc plane, 71° apart.", "Up to 10 eV, the mean ε₂, smoothed by 0.1 eV, has a peak of 8.5 at 6.5 eV.", "Sunlight (AM1.5G) offers 2.2 mA/cm² above the band gap of 2.94 eV, of which a film 500 nm thick on a mirror, with no reflection at its front, absorbs 0.6 by direct transitions. With only the radiative loss of a perfect absorber with that gap, a film's efficiency would be 1.5%. With so indirect a gap a real film also absorbs with a phonon's help, as silicon does, and could be far more efficient.", "Spin–orbit coupling, which is left out, narrows the least direct gap by 0.21 eV, and may move the onsets by as much.", "The remaining notes are on the crystal's structure and ground state.", "The crystal's relaxation moved far from the starting structure."]}, "run_times": {"this_property": ["HSE06 single point with band energies (4 atoms, 96 k-points, bands at 8 k-points): 12 s on 16 vCPUs (Intel Xeon).", "r²SCAN+rVV10 single point with independent-particle optics (4 atoms, 144 k-points, 45 bands, k·p interpolation between the k-points): 34 s on 4 vCPUs (Intel Xeon).", "r²SCAN+rVV10 single point with independent-particle optics (4 atoms, 144 k-points, 1 k-point for the optics, 10 empty bands): 17 s on 4 vCPUs (Intel Xeon).", "Together these used 6.6 vCPU-minutes."]}}